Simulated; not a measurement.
{"formula": "TlCuAmSe3", "space_group": "Cmcm", "property": "electric field gradients and quadrupole couplings", "method": {"name": "r²SCAN+rVV10", "program": "dft", "known_error": "In our tests on 74 crystals, none a known magnet or with a U, 83 quadrupole couplings lay typically 10% from the measured ones, but small ones can be far off, and in four salts with nearly degenerate d orbitals Fe's Mössbauer splittings were mostly 1.6 to 3 times too large."}, "notes": ["The gradients are for atoms at rest. Vzz is the tensor's principal value of largest size. A coupling is the size of eQVzz/h, for the isotope's tabulated quadrupole moment Q (Stone, IAEA, INDC(NDS)-0833, 2021). A site's number counts its element's sites in the structure's order.", "Spin–orbit coupling is left out, which can move the gradients at and beside Tl and Am. In our tests it moved some heavy elements' by next to nothing, and Bi's in Bi₂Se₃ by over half.", "We haven't compared a gradient at Tl with measurement, so the known error doesn't cover it.", "The gradients are those of the magnetic state, whose order, uneven filling of the orbitals or slight distortion can give a site a gradient or an asymmetry that the structure's symmetry forbids. Where it makes a site's atoms differ, the largest is given. An NQR line leaves out the hyperfine field of that order, which would split it.", "The remaining notes are on the crystal's structure and ground state.", "Nearly all the compounds of Am from which the hull is built are copies of like elements' compounds, so a missing competing phase is likelier than usual.", "A partly filled 5f shell has several states in r²SCAN, and a calculation can end in one that is up to 0.1 eV per atom above the lowest, with another gap and another ranking of the magnetic orders. In our tests against measurement, r²SCAN bound trivalent americium too weakly, by about 0.8 eV for each Am atom, and tetravalent by 0.4. So it can make americium divalent where it really isn't.", "The ground state's moments on americium are the spins alone, without the orbital moments that spin–orbit coupling brings. In trivalent americium, the usual kind, the orbital moment cancels the spin, so americium may really have no moment.", "r²SCAN puts the filled 5f levels of americium too high and the empty ones too low, which can close a gap.", "r²SCAN+rVV10 can give a metal moments that are too large, or that the real one lacks, and can choose the wrong order."], "caution": "Some of these results are doubtful; see the notes after them.", "structure": {"cell": {"a": 4.074, "b": 14.071, "c": 10.715}, "sites": [["Tl", "4c", 0, 0.2522, 0.25], ["Cu", "4c", 0, 0.5361, 0.25], ["Am", "4a", 0, 0, 0], ["Se", "4c", 0, 0.9344, 0.25], ["Se", "8f", 0, 0.3672, 0.5652]], "relaxed_in": "r²SCAN+rVV10", "starting_structure": "a guess, made by putting other elements into another crystal's structure, with its cell estimated from like compounds, by learned potentials and a fit to DFT's volumes"}, "values": {"sites": {"Tl": {"Vzz_1e21_V_per_m2": 3.44, "asymmetry": 0.47}, "Cu": {"Vzz_1e21_V_per_m2": -0.41, "asymmetry": 0.25, "Vzz_axis": "along c", "isotope": "63Cu", "quadrupole_coupling_size_MHz": 2.19, "highest_NQR_line_MHz": 1.11}, "Am": {"Vzz_1e21_V_per_m2": null}, "Se1": {"Vzz_1e21_V_per_m2": -12.4, "asymmetry": 0.39}, "Se2": {"Vzz_1e21_V_per_m2": 7.51, "asymmetry": 0.51}}}, "ground_state": {"method": "r²SCAN+rVV10", "program": "dft", "energy_above_hull_meV_per_atom": 23, "magnetic_order": "antiferromagnetic", "kind_of_order_is_decided_in_this_method": false}, "notes_on_the_results": {"notes": ["In 10²¹ V/m², Vzz comes out as +5.19 (asymmetry 0.57) at Am. That isn't given as a value, since the f shell may be partly filled, and this calculation can't be relied on for which of its orbitals are filled.", "By Löwdin's projections, Cu's d orbitals hold 9.68 electrons, and dxy + dx²−y² − (dxz + dyz)/2 − dz² is +0.05, with z along the axis of Vzz. These counts move charge from anions to cations, so they compare only between sites with like neighbours, and to about 0.03 electron. A positive imbalance makes Vzz more positive, but uneven p orbitals, which aren't counted, often outweigh it.", "At Tl, Se1 and Se2, a coarser mesh of k-points may change the gradient by up to a quarter, or by 0.04 × 10²¹ V/m² where it is small.", "The remaining notes are on the crystal's structure and ground state.", "The magnetic order is undecided, since the lowest states are too close to rank with confidence."]}, "run_times": {"this_property": ["r²SCAN+rVV10 single point with electric field gradients, 2 runs (24 atoms, spin-polarised): 56 s (144 k-points) and 86 s (320 k-points) on 16 vCPUs (AMD EPYC).", "r²SCAN+rVV10 single point (24 atoms, 144 k-points, spin-polarised): 86 s on 16 vCPUs (AMD EPYC).", "Together these used 61 vCPU-minutes."]}}